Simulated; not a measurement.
{"material": "amorphous Ge₁₄Sb₁₄Se₇₂", "family": "selector and phase-change alloys", "design": {"base": "Se", "second": "Ge", "second_percent": 14, "third": "Sb", "third_percent": 14, "fourth": null, "fourth_percent": 0}, "nominal_atomic_percent": {"Ge": 14.0, "Sb": 14.0, "Se": 72.0}, "method": "A learned potential (a NEP) cooled 6 melts of about 100 atoms (starting temperature 1200 K) at 0.7 K/ps, under 0.3 GPa, and another, PET-MAD, annealed them. r²SCAN+rVV10 then relaxed each glass's atoms and volume at 0 K. The melts were cooled under a load, which was chosen to bring six trial glasses near their measured densities. So fast a quench leaves more disorder than a real glass has, and the composition may really crystallise or unmix. The cells were relaxed in r²SCAN+rVV10 at one k-point, without spin, first by VASP and then more tightly by our DFT code, which moved a cell's atoms by up to 0.33 Å. The density, the neighbours, the spectrum and HSE06's levels are our DFT code's, of the cells as it left them. The moduli, the formation energy and any dielectric constant are VASP's, of the cells as VASP had left them. A cell counts as relaxed if no force is over 0.15 eV/Å. A learned potential proposes how the ions follow a strain or a field, and directions in which it slides are pinned. That can leave one cell's modulus a fifth too high. The moduli are Voigt's averages, an upper bound. Neighbours are counted within 0.4 Å of the sum of their covalent radii but not across four-membered rings, and their means are over the atoms. The mean bond length averages each kind of bond's median. The formation energy is from the elements' crystals and molecules, whose runs had their own cutoff and k-meshes, with no correction. The electrons' responses are plain r²SCAN's. The spectrum is our DFT code's, of independent electrons on a 2×2×2 mesh, with the empty bands raised by HSE06's shift. Tauc's line is fitted where α is 100,000 to 400,000 per cm. The index is at 1550 nm, from that spectrum alone. The index leaves out the defects' absorption, below the Tauc gap or under 0.25 eV in r²SCAN. From that cut up to the foot of the range of Tauc's fit, or to 0.2 eV above the cut if that is higher, ε₂ is capped by a curve of Tauc's form, (1 − cut/E)², which is scaled to meet the spectrum there, so that ε₂ falls to zero with no step. That shape is a choice. The index's standard error holds the cut and the cap still. A nearly gapless cell's index can be a fifth from the others'. In plain r²SCAN the mean gap of the cells is 0.76 eV at Γ, but 0.69 eV on the spectrum's mesh, so a gap at Γ can overstate a cell's band gap.", "check_against_measurements": {"summary": "Against measurements on chalcogenide films and glasses, this method's mean error, and its root-mean-square error in a change, were: density 3% low and 4% (32 cases, and 1 with no value); Young's modulus 14% low and 20% (32 cases); index 7% high and 11% (18 cases); dielectric constant κ 4% high and 24% (8 cases, and 2 with no value); Tauc gap 22% low and 29% (27 cases). Over amorphous materials of all sorts, they were 1% high and 2% for 50 bond lengths, and 1% high and 13% for 53 coordination numbers. Between like materials the Tauc gap did no better than predicting no change. There were too few cases to judge dielectric constant κ. No formation energy or thermal conductivity was compared. The check didn't have the cap on the spectrum, or our DFT code's relaxation, spectra and levels, so the errors with those are untested.", "properties": {"density": {"bar": "met", "least_change_taken_as_resolved": "10%"}, "Young's modulus": {"bar": "missed, with an error in a change of 20%, against a bar of 13% and 44% for predicting no change", "least_change_taken_as_resolved": "22%"}, "refractive index": {"bar": "missed, with an error in a change of 11%, against a bar of 3.5% and 22% for predicting no change", "least_change_taken_as_resolved": "13%"}, "mean bond length": {"bar": "missed, with an error in a change of 2.7% among films, against a bar of 2% and 22% for predicting no change", "least_change_taken_as_resolved": "4%"}, "mean coordination number": {"bar": "missed, with an error in a change of 13% (15% among films), against a bar of 10% and 69% for predicting no change", "least_change_taken_as_resolved": "17%"}}, "failed": {"Tauc gap, between like materials": "an error in a change of 29%, against a bar of 9% and 24% for predicting no change"}}, "density_g_per_cm3": {"mean": 4.567, "standard_error": 0.025, "cells": 6}, "youngs_modulus_gpa": null, "refractive_index": {"mean": 2.725, "standard_error": 0.015, "cells": 6}, "static_dielectric_constant": {"mean": 12.217, "standard_error": 0.469, "cells": 3}, "tauc_gap_ev": {"mean": 1.597, "standard_error": 0.066, "cells": 6}, "mean_coordination": {"mean": 2.447, "standard_error": 0.008, "cells": 6}, "mean_bond_length_angstrom": {"mean": 2.464, "standard_error": 0.001, "cells": 6}, "formation_energy_ev_per_atom": {"mean": -0.13, "standard_error": 0.002, "cells": 6}, "reuss_lower_bound_on_youngs_modulus_gpa": null, "neighbours": {"Ge": {"Se": {"number": 4.0, "median_distance_angstrom": 2.38}}, "Sb": {"Se": {"number": 3.143, "median_distance_angstrom": 2.624}}, "Se": {"Ge": {"number": 0.778, "median_distance_angstrom": 2.38}, "Sb": {"number": 0.611, "median_distance_angstrom": 2.624}, "Se": {"number": 0.62, "median_distance_angstrom": 2.356}}}, "spectrum": {"note": "Near and below the gap it includes the defect states that so fast a quench leaves. There one cell's transition can dominate, and so coarse a mesh can exaggerate it. Points that those lowest transitions dominate are left out.", "photon_energy_ev": [1.1, 1.6, 2.1, 2.6, 3.1, 3.6, 4.1, 4.6], "epsilon_2": [0.869, 0.521, 1.995, 4.674, 7.248, 8.43, 8.752, 8.371]}, "each_cells_hse06_gap_between_levels_at_gamma_ev": [1.633, 0.47, 0.955, 0.969, 0.968, 1.878], "hse06_shift_of_the_spectrum_ev": 0.501, "each_cells_refractive_index": [2.684, 2.692, 2.74, 2.746, 2.777, 2.712], "notes_on_the_results": {"why_null": "Values of youngs_modulus_gpa and reuss_lower_bound_on_youngs_modulus_gpa that aren't known to be sound are left out.", "remarks": ["Cell 2 gave no response to a field. As VASP had left it, its gap in r²SCAN is under 0.25 eV, which is too narrow for a finite field.", "HSE06's highest filled and lowest empty levels at Γ may be a defect's.", "HSE06's shift is how much further apart it puts the six levels on each side of the gap, on average, than r²SCAN does.", "Tauc's line is fitted to the cells' mean r²SCAN spectrum of independent electrons, raised by HSE06's shift, where α is 100,000 to 400,000 cm⁻¹.", "The cells that have a spectrum have a mean density of 4.567 g/cm³.", "The index depends on the place and the shape of its cut. With a linear ramp from 0.2 eV below the cut to 0.2 eV above it, in place of the cap, it would be 2.744."]}, "run_times": ["melt and quench on a learned NEP in LAMMPS, and an anneal on PET-MAD-S 1.6, 6 runs (100 atoms): 978 to 1,119 s each on 4 vCPUs (AMD EPYC).", "r²SCAN+rVV10 relaxation in our DFT code, 6 runs (100 atoms): 115 to 448 s each on 8 vCPUs (AMD EPYC, Intel Xeon).", "r²SCAN optical spectrum and HSE06 levels in our DFT code, 6 runs (100 atoms): 132 to 345 s each on 16 vCPUs (AMD EPYC, Intel Xeon)."]}